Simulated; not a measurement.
{"formula": "V3Rh5", "space_group": "Amm2", "property": "plasma frequency and Fermi velocity", "method": {"name": "r²SCAN", "program": "The DFT code and BoltzTraP2 26.3.1", "known_error": "In our tests on 28 metals, its plasma frequencies missed the measured ones by 13% in the median and were mostly too high, most of all in the magnets Fe and FeSn, at 1.7 and 2.6 times the measured."}, "notes": ["BoltzTraP2 interpolated the bands from 2120 irreducible k-points. The sums over the Fermi surface are at 300 K, without spin–orbit coupling, averaged over magnetic domains. The plasma frequency is Drude's, unscreened. All electrons are taken to have one mean free path λ, which isn't calculated. Correlations that make electrons heavier are left out.", "These are the figures of the magnetic order that is given, and can change much with that order.", "The remaining notes are on the crystal's structure and ground state.", "r²SCAN can give a metal moments that are too large, or that the real one lacks, and can choose the wrong order."], "values": {"plasma_frequency_eV": 3.51, "rms_fermi_velocity_1e5_m_per_s": 3.31, "resistivity_times_mean_free_path_1e-16_ohm_m2": 14.3, "lowest_plasma_frequency_eV": 2.79, "highest_plasma_frequency_eV": 3.97, "resistivity_times_mean_free_path_along_best_axis_1e-16_ohm_m2": 11.3, "resistivity_times_mean_free_path_along_worst_axis_1e-16_ohm_m2": 22.1}, "structure": {"cell": {"a": 4.29, "b": 5.413, "c": 9.286}, "sites": [["V", "2a", 0, 0, 0], ["V", "2a", 0, 0, 0.4951], ["V", "2b", 0.5, 0, 0.6715], ["Rh", "2b", 0.5, 0, 0.1661], ["Rh", "4d", 0, 0.2499, 0.2421], ["Rh", "4e", 0.5, 0.2481, 0.9199]], "relaxed_in": "r²SCAN", "starting_structure": "a calculated one from the Materials Project"}, "ground_state": {"method": "r²SCAN", "program": "dft", "energy_above_hull_meV_per_atom": 18, "magnetic_order": "antiferromagnetic"}, "notes_on_the_results": {"notes": ["The plasma frequency is 3.97 eV along c, 3.65 along b and 2.79 along a, with a root mean square of 3.51. On their own k-mesh, these sums have 0.58 states per eV and atom at the Fermi level.", "The resistivity times λ is 11.3 × 10⁻¹⁶ Ω m² along c, 13.0 along b and 22.1 along a, with a harmonic mean of 14.3."]}, "run_times": {"this_property": ["r²SCAN single point with band energies, 14 runs (16 atoms, 480 k-points, spin-polarised): from 1.8 min (bands at 110 k-points) to 3.2 min (bands at 320 k-points) on 16 vCPUs (AMD EPYC), summing to 37 min.", "BoltzTraP2, band interpolation and Boltzmann transport, 4 runs (16 atoms, 24 bands): from 6 s (110 irreducible k-points) to 40 s (2,120 irreducible k-points) on 4 vCPUs (AMD EPYC), summing to 65 s.", "Together these used 10 vCPU-hours."]}}